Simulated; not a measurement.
{"formula": "K2TlUTe4", "space_group": "P2/m", "property": "orbital make-up of the electronic states", "method": {"name": "r²SCAN+rVV10, with Löwdin's projections of the states", "program": "our DFT code", "known_error": "In our tests on 61 crystals, our DFT code and VASP agreed within 0.05 eV on a centre and 1 point on a share nine times in ten, but another choice of orbitals often changes a share by 10 to 60% of itself, and typically moves a centre by 0.1 eV, or by 0.3 for an early metal's d and 0.7 for a metal's p."}, "notes": ["Our DFT code projects the states on free atoms' orbitals, made orthogonal by Löwdin's method, and our own script averages over energy, so counts and shares are approximate.", "A shell's centre is the mean energy of the middle 80% of its filled states, over all its element's atoms, and its marks are the means around their 10% and 90% points. Its count includes its share of the bonds, so a formally empty shell has one too.", "In reality the 5f states of U are much changed by spin–orbit coupling and by correlation, which are left out, so their figures are only a rough guide.", "Densities of states are of both spins, and are converged to about 5%, except beside narrow peaks and in dips. Those at the Fermi level are averaged over about 0.1 eV, so beside a steep edge they take in its tail.", "The empty d shell of K isn't projected on, though those of Ca, Sr and Ba are. So the other atoms' figures take in part of that weight, and can read up to about a fifth higher than they would beside one of those three.", "The rest of the states lies in shells that aren't named, such as most elements' outer s, or in no orbital, as between the atoms. Most metals' empty p shells aren't projected on, so their neighbours' counts and shares take in part of that weight.", "The d shell of U is wide enough to take in part of the neighbours' states, so its weight in the filled states and at the Fermi level can be too high.", "These states are calculated without spin–orbit coupling, which would split Te 5p and Tl 6p.", "The remaining notes are on the crystal's structure and ground state.", "A partly filled 5f shell has several states in r²SCAN, and a calculation can end in one that is up to 0.1 eV per atom above the lowest, with another gap and another ranking of the magnetic orders. In our tests, r²SCAN's volumes for metals with moments on uranium ran from 4% too small to 7% too large.", "DFT can miss strong correlation in the 5f bands of uranium, so the real states at the Fermi level may be quite different.", "r²SCAN+rVV10 can give a metal moments that are too large, or that the real one lacks, and can choose the wrong order."], "caution": "The crystal's structure or ground state is in some doubt; see the notes after the results.", "structure": {"cell": {"a": 8.387, "b": 4.538, "c": 8.122, "beta": 107.7}, "sites": [["K", "1a", 0, 0, 0], ["K", "1f", 0, 0.5, 0.5], ["Tl", "1e", 0.5, 0.5, 0], ["U", "1g", 0.5, 0, 0.5], ["Te", "2m", 0.2882, 0, 0.7377], ["Te", "2n", 0.2887, 0.5, 0.2805]], "relaxed_in": "r²SCAN+rVV10", "starting_structure": "a calculated one from the Alexandria database"}, "values": {"filled_shells": {"K 3p": {"electrons_per_atom": 6.0, "centre_eV": -14.07, "lower_mark_eV": -14.4, "upper_mark_eV": -13.8}, "Tl 6s": {"electrons_per_atom": 1.7, "centre_eV": -4.68, "lower_mark_eV": -6.6, "upper_mark_eV": -0.4}, "Tl 6p": {"electrons_per_atom": 1.3, "centre_eV": null, "lower_mark_eV": null, "upper_mark_eV": -1.3}, "U 6d": {"electrons_per_atom": 2.5, "centre_eV": null, "lower_mark_eV": null, "upper_mark_eV": -1.0}, "U 5f": {"electrons_per_atom": 2.9, "centre_eV": -0.83, "lower_mark_eV": -1.7, "upper_mark_eV": -0.3}, "Te 5s": {"electrons_per_atom": 1.7, "centre_eV": -10.34, "lower_mark_eV": -11.1, "upper_mark_eV": -9.1}, "Te 5p": {"electrons_per_atom": 4.5, "centre_eV": -1.82, "lower_mark_eV": -3.3, "upper_mark_eV": -0.8}}, "states_at_the_fermi_level_per_eV_per_atom": 0.49, "mean_states_per_eV_per_atom_in_ranges_from_the_fermi_level": {"−1.5 to 0 eV": 0.9, "−0.3 to 0 eV": 0.47, "0 to 0.3 eV": 0.31, "0 to 1.5 eV": 0.47}, "shares_at_the_fermi_level_percent": {"Te 5p": 48, "U 5f": 22, "Tl 6s": 19, "U 6d": 8, "Te 5s": 1, "the rest": 2}, "states_at_the_fermi_level_per_eV_per_atom_of_its_element": {"Tl 6s": 0.77, "Tl 6p": 0.018, "U 6d": 0.31, "U 5f": 0.85, "Te 5s": 0.005, "Te 5p": 0.47}}, "ground_state": {"method": "r²SCAN+rVV10", "program": "our DFT code", "energy_above_hull_meV_per_atom": 49, "magnetic_order": "antiferromagnetic", "kind_of_order_is_decided_in_this_method": false}, "notes_on_the_results": {"notes": ["Part of Tl 6p lies far down, among the s bands, which pull its lower mark down to −10.4 eV, and can pull its centre too, which comes out at −3.75 eV, so neither is given as a value.", "Part of U 6d lies far down, among the s bands, which pull its lower mark down to −10.3 eV, and can pull its centre too, which comes out at −3.16 eV, so neither is given as a value.", "Energies are from the Fermi level, and states are counted down to −12 eV, or −17 for K 3p, Tl 6s, Tl 6p, U 6d, Te 5s and Te 5p. A shell may have gaps between its marks, so its centre is a mean and needn't be a level. Weight in a distant band can pull a mark far out, and the centre too.", "Within 1.5 eV of the Fermi level the density of states, per eV and atom and averaged over about 0.1 eV, is highest (1.45) at the upper end of that range. Within 1.5 eV of the Fermi level it is lowest (0.15) at +0.30 eV.", "The remaining notes are on the crystal's structure and ground state.", "The ground state's moments on uranium are the spins alone, without the orbital moments that spin–orbit coupling brings. The real moments on uranium, and their order, may be quite different, and in many such metals they vanish.", "The magnetic order is undecided, since the lowest states are too close to rank with confidence."]}, "run_times": {"this_property": ["Our DFT code, r²SCAN+rVV10 single point with density of states (16 atoms, 120 k-points, 675-point k-mesh for the density of states, spin-polarised): 11 min on 16 vCPUs (Intel Xeon)."]}}